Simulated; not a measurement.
{"material": "amorphous Si₅₆B₄₄ at 2.219 g/cm³", "family": "covalent amorphous films", "design": {"base": "B", "second": "Si", "second_percent": 56, "third": null, "third_percent": 0, "fourth": null, "fourth_percent": 0, "packing": 94}, "nominal_atomic_percent": {"B": 44.0, "Si": 56.0}, "method": "One cell of this glass, which learned potentials quenched from the melt and DFT then relaxed. One cell's values scatter about the glass's. Springs hindered gas molecules from forming while it was hot, and where there is Si they also hinder any O from bonding to C or H. The density is an input. So fast a quench leaves far more dangling bonds than a real film has, and the composition may really crystallise or unmix. VASP then calculated the cells in r²SCAN+rVV10 at one k-point, without spin. A cell counts as relaxed if no force is over 0.15 eV/Å. A learned potential proposes how the ions follow a strain or a field, and directions in which it slides are pinned. That can leave one cell's modulus a fifth too high. The moduli are Voigt's averages, an upper bound. Neighbours are counted within 0.4 Å of the sum of their covalent radii but not across four-membered rings, and their means are over the atoms other than hydrogen. The mean bond length averages each kind of bond's median, and leaves out bonds to hydrogen. The formation energy is from the elements' crystals and molecules, whose runs had their own cutoff and k-meshes, with no correction. The electrons' responses are plain r²SCAN's. The spectrum is of independent electrons on a finer mesh, with the empty bands raised by HSE06's shift. The index is at 633 nm, from ε∞ in a finite field, with that spectrum's dispersion. A defect's absorption can pull a cell's index below √ε∞.", "check_against_measurements": {"summary": "Against measurements on deposited films, at their measured densities, this method's mean error, and its root-mean-square error in a change, were: Young's modulus 15% high and 31% (9 cases, and 4 with no value); index 31% high and 76% (10 cases, and 7 with no value); dielectric constant κ 4% low and 23% (13 cases, and 1 with no value). Over amorphous materials of all sorts, they were 1% high and 2% for 50 bond lengths, and 1% high and 13% for 53 coordination numbers. The index did no better than predicting no change. No formation energy or thermal conductivity was compared.", "properties": {"Young's modulus": {"bar": "missed, with an error in a change of 31%, against a bar of 22% and 143% for predicting no change", "least_change_taken_as_resolved": "37%"}, "dielectric constant κ": {"bar": "missed, with an error in a change of 23%, against a bar of 15% and 40% for predicting no change", "least_change_taken_as_resolved": "27%"}, "mean bond length": {"bar": "missed, with an error in a change of 2.7% among films, against a bar of 2% and 22% for predicting no change", "least_change_taken_as_resolved": "4%"}, "mean coordination number": {"bar": "missed, with an error in a change of 13% (15% among films), against a bar of 10% and 69% for predicting no change", "least_change_taken_as_resolved": "17%"}}, "failed": {"refractive index": "an error in a change of 76%, against a bar of 3.5% and 18% for predicting no change"}}, "atoms_in_the_cell": {"B": 44, "Si": 56}, "density_g_per_cm3": 2.219, "youngs_modulus_gpa": 139.056, "mean_coordination": 4.64, "mean_bond_length_angstrom": 2.091, "formation_energy_ev_per_atom": 0.342, "pressure_gpa": -3.672, "bulk_modulus_gpa": 82.375, "shear_modulus_gpa": 57.053, "hse06_gap_between_levels_at_gamma_ev": 0.152, "failures": ["It gave no response to a field. The electrons didn't reach self-consistency."], "structure_from_the_learned_potential": {"cubic_cell_side_angstrom": 11.53, "positions_angstrom": {"B": [[0.628, 9.023, 5.959], [7.784, 8.059, 10.8], [3.023, 11.165, 0.028], [1.381, 8.662, 8.914], [5.045, 8.145, 4.484], [0.65, 7.551, 4.973], [6.977, 9.091, 6.292], [10.942, 6.399, 5.119], [7.403, 7.367, 6.139], [3.984, 0.052, 1.332], [10.593, 11.284, 7.75], [8.073, 9.398, 0.383], [10.234, 11.427, 4.145], [8.343, 8.566, 5.262], [6.072, 9.33, 3.577], [2.022, 2.381, 2.227], [8.205, 8.276, 9.064], [8.949, 11.489, 7.161], [5.589, 9.599, 5.333], [3.354, 9.976, 1.308], [2.878, 9.476, 11.22], [2.169, 9.927, 2.61], [7.291, 9.971, 4.788], [7.772, 8.748, 3.579], [2.48, 7.66, 7.9], [1.742, 6.206, 7.377], [10.165, 10.965, 2.364], [9.856, 0.988, 1.277], [5.633, 7.971, 6.237], [10.571, 2.509, 2.101], [10.958, 2.163, 0.453], [0.624, 1.699, 2.662], [10.852, 0.676, 11.286], [6.395, 9.169, 11.523], [0.672, 2.931, 1.347], [1.926, 7.761, 6.219], [6.439, 7.587, 3.339], [6.958, 10.787, 0.389], [4.173, 6.512, 1.022], [1.408, 9.051, 10.52], [10.708, 0.916, 2.871], [1.754, 9.123, 7.31], [1.955, 1.65, 3.758], [7.907, 7.132, 4.324]], "Si": [[2.444, 11.236, 4.148], [4.175, 11.033, 5.822], [9.073, 9.304, 2.142], [0.575, 11.019, 1.929], [2.004, 2.307, 5.649], [10.427, 2.513, 10.134], [5.178, 4.651, 3.769], [2.378, 4.556, 6.347], [6.148, 8.685, 9.463], [2.695, 10.858, 7.668], [8.34, 6.675, 7.772], [4.567, 7.49, 7.998], [3.954, 1.905, 2.043], [3.658, 5.143, 11.176], [7.794, 0.942, 1.283], [9.585, 6.02, 3.699], [9.935, 11.436, 9.706], [3.229, 2.247, 9.575], [7.669, 1.811, 3.591], [9.486, 9.177, 10.415], [4.492, 2.996, 11.509], [5.457, 10.199, 1.797], [3.12, 7.493, 4.602], [6.094, 6.375, 4.969], [0.44, 5.148, 8.534], [6.189, 11.087, 9.961], [4.38, 1.863, 5.938], [10.405, 5.84, 6.935], [7.343, 5.09, 9.174], [0.849, 0.859, 7.318], [2.417, 6.208, 2.036], [10.675, 7.589, 2.03], [1.029, 11.005, 11.149], [8.482, 0.086, 5.114], [8.479, 6.07, 11.02], [2.997, 5.21, 4.155], [8.102, 2.921, 9.619], [0.317, 10.879, 5.216], [7.653, 4.718, 1.228], [4.951, 5.341, 9.013], [6.878, 2.792, 0.103], [5.413, 2.389, 3.883], [0.864, 2.767, 8.857], [7.924, 0.763, 8.745], [1.269, 8.115, 3.003], [5.868, 6.104, 2.043], [11.356, 7.994, 11.255], [1.204, 4.752, 0.55], [10.271, 8.166, 5.956], [4.103, 3.51, 7.695], [3.818, 11.445, 9.704], [4.432, 8.351, 0.371], [7.829, 9.855, 7.88], [9.09, 3.754, 2.878], [11.001, 5.744, 10.662], [11.249, 9.349, 7.826]]}}, "structure_relaxed_by_dft": {"cubic_cell_side_angstrom": 11.53, "positions_angstrom": {"B": [[0.651, 9.081, 5.917], [7.791, 8.118, 10.819], [2.887, 11.062, 0.181], [1.383, 8.643, 8.889], [5.126, 8.201, 4.464], [0.627, 7.49, 4.994], [7.009, 9.127, 6.272], [10.869, 6.414, 5.139], [7.439, 7.399, 6.118], [3.939, 11.515, 1.392], [10.664, 11.281, 7.658], [8.14, 9.488, 0.353], [10.172, 0.089, 4.266], [8.373, 8.62, 5.234], [6.123, 9.381, 3.576], [2.028, 2.125, 2.255], [8.177, 8.267, 9.048], [8.926, 0.01, 7.217], [5.617, 9.648, 5.326], [3.372, 9.869, 1.446], [2.855, 9.391, 11.245], [2.388, 9.447, 2.875], [7.312, 10.022, 4.785], [7.813, 8.822, 3.558], [2.535, 7.697, 7.81], [1.775, 6.301, 7.14], [10.372, 11.003, 2.548], [9.962, 0.957, 1.415], [5.684, 7.995, 6.22], [10.552, 2.576, 2.091], [10.966, 2.116, 0.485], [0.535, 2.131, 2.852], [10.915, 0.629, 11.258], [6.435, 9.237, 11.445], [0.802, 2.858, 1.33], [2.016, 7.887, 6.093], [6.48, 7.646, 3.31], [6.957, 10.847, 0.422], [4.215, 6.518, 0.937], [1.435, 8.785, 10.538], [10.707, 1.084, 3.079], [1.742, 9.148, 7.29], [1.682, 1.372, 3.787], [7.932, 7.191, 4.292]], "Si": [[2.306, 10.988, 4.255], [4.13, 11.042, 5.846], [9.092, 9.436, 2.135], [0.475, 9.928, 2.105], [1.835, 2.279, 5.609], [10.483, 3.041, 10.294], [5.17, 4.744, 3.737], [2.372, 4.576, 6.175], [6.182, 8.743, 9.389], [2.702, 10.879, 7.765], [8.316, 6.643, 7.771], [4.599, 7.523, 7.953], [3.957, 1.909, 1.909], [3.76, 5.136, 11.081], [7.88, 0.967, 1.322], [9.544, 6.045, 3.702], [9.921, 11.465, 9.649], [3.255, 2.241, 9.566], [7.608, 1.886, 3.612], [9.531, 9.174, 10.281], [4.564, 2.993, 11.443], [5.468, 10.211, 1.818], [3.172, 7.943, 4.404], [6.137, 6.424, 4.935], [0.557, 5.2, 8.374], [6.131, 11.12, 10.011], [4.256, 1.873, 5.798], [10.365, 5.818, 6.944], [7.298, 5.074, 9.156], [0.938, 0.954, 7.454], [2.408, 6.121, 1.893], [10.516, 7.589, 1.897], [0.933, 10.717, 11.485], [8.377, 0.194, 5.153], [8.377, 6.106, 11.014], [3.049, 5.537, 4.071], [8.158, 2.958, 9.648], [11.44, 10.979, 5.617], [7.643, 4.753, 1.241], [4.93, 5.334, 8.913], [6.935, 2.805, 0.123], [5.329, 2.464, 3.787], [0.939, 2.853, 8.934], [7.897, 0.795, 8.828], [1.094, 7.738, 2.993], [5.892, 6.17, 2.003], [11.286, 7.817, 11.184], [1.394, 4.623, 0.391], [10.275, 8.203, 5.923], [4.055, 3.489, 7.592], [3.742, 11.401, 9.85], [4.454, 8.372, 0.353], [7.949, 9.862, 7.801], [9.079, 3.804, 2.874], [11.084, 5.47, 10.528], [11.221, 9.299, 7.833]]}}, "run_times": ["melt and quenches on learned NEPs in LAMMPS, and an anneal on PET-MAD-S 1.6, 6 runs (100 atoms): 4,074 to 4,833 s each on 4 vCPUs (AMD EPYC).", "r²SCAN+rVV10 relaxation in VASP, 6 runs (100 atoms): 346 to 1,062 s each on 16 vCPUs (AMD EPYC, Intel Xeon).", "r²SCAN response to a field in VASP (100 atoms): 1,146 s on 16 vCPUs (AMD EPYC).", "r²SCAN+rVV10 force constants in VASP (100 atoms): 519 s on 16 vCPUs (AMD EPYC).", "r²SCAN+rVV10 elastic constants in VASP, 6 runs (100 atoms): 413 to 993 s each on 16 vCPUs (AMD EPYC, Intel Xeon).", "HSE06 levels in VASP, 4 runs (100 atoms): 51 to 84 s each on 16 vCPUs (AMD EPYC, Intel Xeon).", "r²SCAN optical spectrum in VASP, 4 runs (100 atoms): 269 to 385 s each on 16 vCPUs (AMD EPYC).", "r²SCAN response to a field in VASP, with no result, 3 runs: 50 to 3,121 s each on 16 vCPUs (AMD EPYC)."]}